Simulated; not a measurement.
{"formula": "YAg2GaS4", "space_group": "P1", "property": "point defect", "of": {"defect": "Y on Ga's site", "site": ["Ga", "1a", 0.4332, 0.5495, 0.5205]}, "method": {"name": "r²SCAN supercell at one k-point, searched from several starting structures in PBEsol, corrected for its size, and set against HSE06's band edges", "program": "VASP 6.6.1, with our DFT code for the band edges and the permittivity, and pydefect 0.10.1 for the correction"}, "notes": ["An electron that might trap itself beside it wasn't sought. Only the nearest neighbours are listed, so longer bonds may be left out.", "The remaining notes are on the crystal's structure and ground state.", "r²SCAN puts Cu's and Ag's filled d levels too high, so such a compound's gap is typically 0.6 to 1.1 eV too narrow, and can close."], "caution": "Some of these results are doubtful; see the notes after them.", "values": {"stable_charges": null, "transition_levels": null, "formation_energy_with_fermi_level_at_valence_band_top_eV": null, "formation_energy_with_fermi_level_in_mid_gap_eV": null}, "structure": {"cell": {"a": 7.535, "b": 7.786, "c": 7.801, "alpha": 103.25, "beta": 109.99, "gamma": 112.96}, "sites": [["Ag", "1a", 0, 0, 0], ["Ag", "1a", 0.2212, 0.9388, 0.4368], ["Ag", "1a", 0.4782, 0.1818, 0.1636], ["Ag", "1a", 0.7244, 0.4127, 0.9578], ["Y", "1a", 0.3793, 0.5927, 0.9736], ["Y", "1a", 0.8565, 0.0787, 0.4417], ["Ga", "1a", 0.4332, 0.5495, 0.5205], ["Ga", "1a", 0.9695, 0.5799, 0.5732], ["S", "1a", 0.2873, 0.372, 0.1832], ["S", "1a", 0.3479, 0.3088, 0.6533], ["S", "1a", 0.3521, 0.7784, 0.6914], ["S", "1a", 0.4241, 0.8868, 0.2559], ["S", "1a", 0.812, 0.7776, 0.6268], ["S", "1a", 0.8255, 0.7899, 0.1558], ["S", "1a", 0.8793, 0.3556, 0.2738], ["S", "1a", 0.929, 0.3911, 0.7578]], "relaxed_in": "r²SCAN", "starting_structure": "a calculated one from the Alexandria database"}, "ground_state": {"method": "r²SCAN", "program": "our DFT code", "energy_above_hull_meV_per_atom": 92, "magnetic_order": "none"}, "notes_on_the_results": {"notes": ["Charges from +2 to −2 were calculated, in a supercell of 64 atoms whose images lie 12.2 Å apart. There, at one mean-value k-point, away from Γ, VASP relaxed 18 defect structures with PBEsol, and then, with r²SCAN, the best at each charge that the defect held. A relaxation stops, often at its first step in the second functional, once it is predicted to gain under 4 meV more in the first or 8 meV in the second, and that gain is counted. One that runs out of steps may have up to 50 meV left. The size correction (after Kumagai and Oba) uses a static permittivity of 10.6 to 13.5 by axis. Of two sites it is on the one that is lowest at a charge of 0, by 0.90 eV in PBEsol. Its other charges were started only there, and on another site its levels may differ.", "The band edges are HSE06's, by our DFT code, 1.8 eV apart. Aligned by the mean electrostatic potential, HSE06's valence-band top lies 0.44 eV below r²SCAN's, and its conduction-band bottom 0.18 eV above r²SCAN's, whose gap is 1.14 eV with the supercell's settings. Unless it is said below, a deep level stays put while those edges move, so its depth changes by that edge's shift.", "The defect's levels aren't settled, since at a charge of −1 and −2 the whole cell rearranged. Started from the same rearrangement, the perfect supercell gains nothing that matters in PBEsol, so the rearrangement is the defect's own, and reaches too far for this cell.", "The study goes on without counting those runs of the defect, so none of the numbers below is settled. That leaves no calculated state at a charge of −1 and −2, though one there may be stable. It may lie far lower, so any formation energy below may be far too high, and any charge beyond those that were calculated is a guess. The states that are counted give no level in the gap.", "At a charge of 0, it has 6 S at 2.62 to 2.87 Å, where Ga had 4 S at 2.28 to 2.40 Å, and lies 0.6 Å off the site.", "Formation energy, not settled: −0.78 eV with the Fermi level in mid-gap (−0.78 eV at the valence-band top and −0.78 eV at the conduction-band bottom), under the conditions of growth that favour the defect most, with chemical potentials, counted from the elements at 0 K, of −6.02 eV for Y and −2.29 eV for Ga, in equilibrium with solid AgGaS₂ from the Materials Project and solid YAgS₂ (structure by analogy). Where the energy is below zero, the defect would form until it had moved the Fermi level. These energies put the crystal 92 meV per atom above its competing phases of other formulas, so it is taken as level with them, which narrows the chemical potentials' range or fixes them.", "At a charge of −1 and −2 at least one starting structure didn't settle, or rearranged the whole cell, and is left out.", "These further numbers aren't settled. States at a charge of −1 and −2 aren't counted, since the whole cell rearranged. If they are counted, then by r²SCAN's own states, at +2, 0, −1 and −2, (0/−2) lies 0.17 eV below the conduction-band bottom, and the uncounted state at a charge of −1 misses being stable by 0.16 eV. At a charge of +1 the search for a trapped hole found one that is bound by 0.01 eV, but only 24% of it lies on its leading atom. The distortion that traps the hole costs 0.39 eV, so that its light would peak at 1.35 eV."], "on_the_method": {"known_error": "This sort of defect wasn't checked systematically, but donors' levels deeper than 0.1 eV were 0.4 eV from measured ones on average, and anion vacancies' 0.6 eV; formation energies were 0.5 eV off for Schottky and Frenkel pairs, nearly all in halides, and a like calculation of neutral oxygen vacancies was 0.8 eV off."}}, "run_times": {"this_property": ["Our DFT code, r²SCAN single point (16 atoms, 3×3×3 k-mesh): 25 s on 4 vCPUs (Intel Xeon).", "Our DFT code, HSE06 single point (16 atoms, 48 k-points): 3.5 min on 32 vCPUs (Intel Xeon).", "Our DFT code, r²SCAN single point with band energies (16 atoms, 4×4×4 k-mesh, bands at 4 k-points): 21 s on 16 vCPUs (Intel Xeon).", "Our DFT code, r²SCAN DFPT Γ-point phonons, permittivity and Born charges with their ground state (16 atoms, 4×4×4 k-mesh, further k-points of its own for the field's response): 5.7 min on 16 vCPUs (Intel Xeon).", "pydefect, finite-size charge corrections, 19 runs: 2 to 3 s each on 4 vCPUs (AMD EPYC), summing to 50 s.", "Its runs, timed or not, include those on the perfect crystal, and any on an element, but not those behind its hull of competing phases."]}}